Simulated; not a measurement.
{"formula": "Ga4SnSb2Te", "space_group": "I-42m", "property": "vacancy", "of": {"defect": "Sb vacancy", "ends_as": "Ga on Sb's site beside a vacancy of Ga", "charge": 0}, "method": {"name": "r²SCAN+rVV10 supercell, relaxed in a fixed cell", "program": "dft", "known_error": "In 25 pure metals the vacancy's energy was 0.3 eV from the measured one on average and up to 1.1 eV off, and five vacancies other than O's in compounds with a gap were 0.2 to 1.1 eV too low; no alloy or metallic compound was checked, and of magnetic compounds only two oxides, whose O vacancies were 0.3 and 0.9 eV too high."}, "notes": ["It is in a supercell of 64 atoms that repeats every 12.3 Å.", "In the compound the chemical potential of Sb is at most its element's, and wherever it is lower, the vacancy costs less by as much.", "This functional tends to spread holes that may really be localised, with a distortion and a deep level, and no starting structure was made to localise a single one.", "Only the neutral defect was calculated, though in a crystal with a gap a charged one may cost less.", "The values leave out spin–orbit coupling.", "The remaining notes are on the crystal's structure and ground state.", "The ground state's two gaps alone don't show whether spin–orbit coupling has inverted the bands.", "Without spin–orbit coupling, a narrow gap in r²SCAN+rVV10 of a compound of Sb, Te, Hg or Tl can be too wide as well as too narrow.", "With spin–orbit coupling a gap in r²SCAN+rVV10 is usually too narrow, unless the bands are inverted, so it needn't be nearer the real one than the gap without."], "structure": {"cell": {"a": 6.131, "c": 12.32}, "sites": [["Ga", "8i", 0.2408, 0.2408, 0.1265], ["Sn", "2a", 0, 0, 0], ["Sb", "4d", 0, 0.5, 0.25], ["Te", "2b", 0, 0, 0.5]], "relaxed_in": "r²SCAN+rVV10", "starting_structure": "a calculated one from the Alexandria database"}, "values": {"formation_energy_with_its_atom_put_in_its_element_eV": 2.51, "the_same_with_no_atom_moved_eV": 3.79, "element_as": "rhombohedral Sb (space group R-3m)", "change_of_net_moment_muB": null}, "ground_state": {"method": "r²SCAN+rVV10", "program": "dft", "energy_above_hull_meV_per_atom": 21, "magnetic_order": "none"}, "notes_on_the_results": {"notes": ["Relaxing moves the nearest atoms: 4 Ga by 0.06 to 2.24 Å inwards. That counts only the distance from the site, and the whole move is up to 3.05 Å. One Ga atom moves into the empty site and leaves its own, so the defect is an antisite beside a vacancy of Ga. The distances that shorten by 0.4 Å or more, to under 3.6 Å, are 3 Ga–Ga from 4.33 to 2.45 Å and 1 Sb–Sn from 4.35 to 3.47 Å.", "It has no moment in this cell, where both spins share an odd number of electrons equally, though a lone vacancy would have at least one unpaired. The crystal's gap in r²SCAN+rVV10 is 0.46 eV, and the vacancy leaves 3.0 holes in the valence band or near it. Its filled levels lie in the valence band or near it, so any electrons that it frees lie that low, which doesn't rule out a deep donor. Electrons or holes crowd the band of so small a cell, and an estimate of that, 0.12 eV, has been taken off the energy. Even so, the vacancy's energy can lie 0.5 eV from a lone one's.", "A learned potential (PET-OMat) gave DFT its first guess. It also pushed the atoms around this vacancy to look for other minima, and the lowest that it reached in that way led DFT to the form that counts. Such a search can miss a still lower one. Also relaxed: the same site from its first guess, 0.76 eV higher (its largest move is Ga's 0.55 Å and its shortest new contact is Ga–Ga at 3.39 Å)."]}, "run_times": {"this_property": ["The learned potential PET-OMat, relaxations of a supercell with a vacancy (63 atoms, 1 defect position): 41 s on 16 vCPUs (AMD EPYC).", "r²SCAN+rVV10 relaxation in a fixed cell, 4 runs (9 k-points): from 61 s to 1.9 min (both of those: 63 atoms, 6 steps) on 16 vCPUs (AMD EPYC), summing to 5.4 min.", "r²SCAN+rVV10 single point, 8 runs (63 atoms): from 28 s (9 k-points) to 2.2 min (3×3×3 k-mesh) on 16 vCPUs (AMD EPYC), summing to 11 min.", "r²SCAN+rVV10 single point, 2 runs (8 atoms): 13 s (72 k-points) and 20 s (6×6×6 k-mesh) on 4 vCPUs (AMD EPYC).", "Together these used 4.7 vCPU-hours.", "Its runs, timed or not, include those on the perfect crystal, but not any shared ones behind its element's energy."]}}